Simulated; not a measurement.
{"material": "ZnO with Se on 4.17% of the anion sites, stress-free", "series": ["ZnO with n Se on anion sites, in a cell of 48 formula units, stress-free: the number n changes"], "method": "Plane-wave PAW DFT in our DFT code, with static nuclei, in a neutral periodic cell of 48 formula units, Zn48O46Se2. Structures were searched with the learned potential PET-MAD, which also proposed the steps, and relaxed on r²SCAN+rVV10's forces at the k-point (¼, ¼, ¼). Values in r²SCAN, PBEsol and LDA are each relaxed again in that functional, on its own lattice, and HSE06's are single points on the r²SCAN+rVV10 structures. Energies, gaps and charges are taken on four k-points that include Γ, after a search for lower electronic states, which also tries spin in the main method, and in the others if the gap is narrow. A gap is between the last filled and the first empty level there, a defect's included. The smooth cutoff is centred at 570 eV, or 510 eV in HSE06. The cell's size and c/a are free, and it keeps its hexagonal shape. Coordinations are Hoppe's effective ones, with their weighted bond lengths. The dopants' and vacancies' sites aren't searched again in the reversed state, so it can differ in energy. Uniform reversal is a climbing elastic band on which the columns of atoms along c are held in step. The atoms are otherwise free. A barrier is its top over the starting state. That top wasn't tested for a second unstable direction, so a lower way may lie beside it. The polarisation is half the charge that a reversal moves along c, by Berry phases. Those phases, and the images' and the reversed state's energies, are at (¼, ¼, ¼). The steepest slope is the field along c at which the band's own path would run downhill throughout. Nothing is relaxed in a field, so it only estimates the intrinsic coercive field. Real films switch by nuclei and moving walls, at lower fields. The free path holds no atoms, and its barrier depends on the cell's size. It was searched with PET-MAD, on which its way between the saddles rests. The other methods have only the saddle that is highest in the main one.", "known_errors": ["The checks against measurements give mean differences, for r²SCAN+rVV10 unless another method is named. Our marks were set beforehand. A value's is in brackets, and changes between compositions or stresses have to be within 50% of their size, with 80% going the right way.", "The polarisation, against the remanent one of AlScN, AlBN, AlYN, AlGdN, GaScN and ZnMgO films: 7% off on 15 values (mark 10%); the changes are 37% off; 6 of 6 go the right way. This met our marks.", "The steepest slope of a uniform reversal's energy against its polarisation, in stress-free cells, against alloy films' coercive fields: 4.0 times as large on 9 values (mark 50%). This missed our marks. In clamped AlScN it's 6 times. Films switch by nuclei and moving walls.", "That slope's relative changes, against those of coercive fields: the changes are 39% off; 12 of 14 go the right way. This met our marks.", "Barriers have no measured values. Other dopants weren't checked, nor the effects of vacancies.", "VASP's r²SCAN+rVV10 differs by 1% on 6 barriers (of 228 meV per formula unit on average).", "In undoped crystals, on 24 barriers (of 409 meV per formula unit on average), the differences from the RPA are 3% for r²SCAN+rVV10, 4% for r²SCAN, 8% for PBEsol, 4% for LDA and 2% for HSE06.", "The free path is searched twice, the second time harder, and the lower sound one is kept. ", "Our DFT code warns that the Berry phases' mesh is coarse, but 2×2×4 k-points changed 7 polarisations by 0.2% at most.", "Another quasi-random arrangement of the dopants changed 12 uniform barriers by 4% on average, and 19 meV per formula unit at most."], "starting_state": {"r²SCAN+rVV10": {"a_A": 3.254, "c_A": 5.245, "c_over_a": 1.612, "mean_u": 0.3794, "least_and_most_buckling_of_a_column_A": [0.2, 0.68], "volume_per_cation_site_A3": 24.04, "by_element": {"Zn": {"coordination": 3.9, "bond_A": 1.975, "bader_charge_e": 1.27}, "O": {"coordination": 4.0, "bond_A": 1.972, "bader_charge_e": -1.29}, "Se": {"coordination": 4.3, "bond_A": 2.39, "bader_charge_e": -0.9}}}, "gap_eV": {"r²SCAN+rVV10": 1.13, "HSE06": 2.28}}, "uniform_reversal": {"by the layered hexagonal structure": {"motion": "Each buckled layer flattens, and buckles the other way.", "barrier_meV_per_formula_unit": {"r²SCAN+rVV10": 145.0, "r²SCAN": 154.0, "PBEsol": 153.0, "LDA": 158.6, "HSE06": 165.9}, "polarisation_uC_per_cm2": {"r²SCAN+rVV10": 83.5, "r²SCAN": 83.0, "PBEsol": 83.6, "LDA": 86.1}, "steepest_slope_as_a_field_there_and_back_MV_per_cm": {"r²SCAN+rVV10": [21.8, 21.8], "r²SCAN": [22.9, 22.9], "PBEsol": [22.6, 22.6], "LDA": [24.4, 23.8]}, "reversed_state's_energy_meV_per_formula_unit": {"r²SCAN+rVV10": 0.0, "r²SCAN": 0.0, "PBEsol": 0.0, "LDA": 0.0}, "r²SCAN+rVV10": {"anions'_mean_travel_against_the_cations_A": 1.265, "effective_charge_of_an_anion_over_that_travel_e": -1.98, "images": {"charge_switched_uC_per_cm2": [0.0, 6.2, 13.8, 23.7, 37.7, 57.6, 83.5, 109.4, 129.3, 143.3, 153.2, 160.8, 167.0], "energy_meV_per_formula_unit": [0.0, 8.7, 31.2, 63.1, 99.5, 131.8, 145.5, 131.8, 99.4, 63.0, 31.2, 8.6, 0.0], "largest_force_left_eV_per_A": 0.02}}, "top": {"r²SCAN+rVV10": {"a_A": 3.429, "c_A": 4.564, "c_over_a": 1.331, "mean_u": 0.5, "least_and_most_buckling_of_a_column_A": [0.0, 0.0], "volume_per_cation_site_A3": 23.23, "by_element": {"Zn": {"coordination": 4.0, "bond_A": 2.02, "bader_charge_e": 1.29}, "O": {"coordination": 4.1, "bond_A": 2.014, "bader_charge_e": -1.31}, "Se": {"coordination": 5.0, "bond_A": 2.328, "bader_charge_e": -0.87}}}, "gap_eV": {"r²SCAN+rVV10": 1.14, "HSE06": 2.17}}}}, "lowest_free_path_found": {"search": "PET-MAD relaxed 10 paths, towards 1 reversed state. The one that was kept, by its r²SCAN+rVV10 top, began as the route by the layered hexagonal structure, taken by single columns. It has 21 high summits in PET-MAD, of which r²SCAN+rVV10 refined 1.", "barrier_meV_per_formula_unit": {"r²SCAN+rVV10": 64.2, "r²SCAN": 57.9, "PBEsol": 56.2, "LDA": 63.8, "HSE06": 50.5}, "r²SCAN+rVV10": {"barrier_eV_per_cell": 3.08, "barrier_over_the_lowest_uniform_one": 0.44, "columns_at_the_top": {"under a fifth of the way": 7, "on their way": 1, "over four fifths of the way": 16}}, "top": {"r²SCAN+rVV10": {"a_A": 3.272, "c_A": 5.32, "c_over_a": 1.626, "mean_u": 0.5482, "least_and_most_buckling_of_a_column_A": [-0.69, 0.67], "volume_per_cation_site_A3": 24.66, "by_element": {"Zn": {"coordination": 3.8, "bond_A": 1.971, "bader_charge_e": 1.27}, "O": {"coordination": 3.9, "bond_A": 1.968, "bader_charge_e": -1.29}, "Se": {"coordination": 4.2, "bond_A": 2.366, "bader_charge_e": -0.88}}}, "gap_eV": {"r²SCAN+rVV10": 1.12, "HSE06": 2.31}}}, "changes": {"from": "ZnO, stress-free", "the barrier to uniform reversal by the layered hexagonal structure, in meV per formula unit": {"r²SCAN+rVV10": 37.4, "r²SCAN": 35.2, "PBEsol": 31.3, "LDA": 34.2, "HSE06": 34.7, "methods_agree_on_the_sign": "yes"}, "the barrier on the lowest free path found, in meV per formula unit": {"r²SCAN+rVV10": -2.7, "r²SCAN": -4.0, "PBEsol": -3.6, "LDA": -3.4, "HSE06": -5.2, "methods_agree_on_the_sign": "yes"}, "the polarisation that reverses by the layered hexagonal structure, in μC/cm²": {"r²SCAN+rVV10": -1.9, "r²SCAN": -1.9, "PBEsol": -2.0, "LDA": -2.2, "methods_agree_on_the_sign": "yes"}}, "r²SCAN+rVV10_structure_at_the_top_by_the_layered_hexagonal_structure": {"cell_A": [[10.286, 0.0, 0.0], [0.0, 11.878, 0.0], [0.0, 0.0, 9.127]], "fractional_positions": {"Zn": "0.0013 0.0012 0.9698; 0.1667 0.2461 0.9699; 0.9984 0.1671 0.2199; 0.1667 0.4102 0.2199; 0.0013 0.0012 0.4698; 0.1667 0.2461 0.4699; 0.9984 0.1671 0.7199; 0.1667 0.4102 0.7199; 0.0045 0.4986 0.9699; 0.1667 0.7520 0.9699; 0.0071 0.6618 0.2198; 0.1666 0.9166 0.2199; 0.0045 0.4986 0.4699; 0.1667 0.7520 0.4699; 0.0071 0.6618 0.7198; 0.1666 0.9166 0.7199; 0.3321 0.0012 0.9699; 0.4964 0.2559 0.9698; 0.3348 0.1671 0.2199; 0.4968 0.4257 0.2199; 0.3321 0.0012 0.4699; 0.4964 0.2559 0.4698; 0.3348 0.1671 0.7199; 0.4968 0.4257 0.7199; 0.3288 0.4987 0.9699; 0.4973 0.7430 0.9699; 0.3264 0.6619 0.2199; 0.4716 0.8991 0.2201; 0.3288 0.4987 0.4699; 0.4973 0.7430 0.4699; 0.3264 0.6619 0.7199; 0.4716 0.8991 0.7201; 0.6667 0.9979 0.9699; 0.8369 0.2559 0.9698; 0.6666 0.2035 0.2197; 0.8364 0.4256 0.2198; 0.6667 0.9979 0.4699; 0.8369 0.2559 0.4698; 0.6666 0.2035 0.7197; 0.8364 0.4256 0.7198; 0.6667 0.5002 0.9699; 0.8362 0.7430 0.9698; 0.6667 0.6664 0.2199; 0.8618 0.8990 0.2198; 0.6667 0.5002 0.4699; 0.8362 0.7430 0.4698; 0.6667 0.6664 0.7199; 0.8618 0.8990 0.7198", "O": "0.0064 0.0022 0.2198; 0.1667 0.2461 0.2199; 0.9986 0.1668 0.4698; 0.1667 0.4118 0.4699; 0.0064 0.0022 0.7198; 0.1667 0.2461 0.7199; 0.9986 0.1668 0.9698; 0.1667 0.4118 0.9699; 0.0060 0.4984 0.2199; 0.1667 0.7516 0.2199; 0.0047 0.6639 0.4698; 0.1666 0.9169 0.4699; 0.0060 0.4984 0.7199; 0.1667 0.7516 0.7199; 0.0047 0.6639 0.9698; 0.1666 0.9169 0.9699; 0.3270 0.0022 0.2199; 0.4915 0.2612 0.2198; 0.3347 0.1668 0.4699; 0.4981 0.4224 0.4698; 0.3270 0.0022 0.7199; 0.4915 0.2612 0.7198; 0.3347 0.1668 0.9699; 0.4981 0.4224 0.9698; 0.3274 0.4985 0.2199; 0.4950 0.7381 0.2199; 0.3287 0.6639 0.4699; 0.4886 0.9077 0.4701; 0.3274 0.4985 0.7199; 0.4950 0.7381 0.7199; 0.3287 0.6639 0.9699; 0.4886 0.9077 0.9701; 0.8417 0.2611 0.2198; 0.6666 0.1830 0.4697; 0.8351 0.4224 0.4698; 0.8417 0.2611 0.7198; 0.6666 0.1830 0.9697; 0.8351 0.4224 0.9698; 0.6667 0.5005 0.2199; 0.8385 0.7380 0.2198; 0.6667 0.6663 0.4699; 0.8448 0.9076 0.4698; 0.6667 0.5005 0.7199; 0.8385 0.7380 0.7198; 0.6667 0.6663 0.9699; 0.8448 0.9076 0.9698", "Se": "0.6667 0.0045 0.2199; 0.6667 0.0045 0.7199"}}, "run_times": ["one route's r²SCAN+rVV10 relaxations and elastic bands in our DFT code, with starts and steps from PET-MAD (96 atoms): 673 s on 8 vCPUs (AMD EPYC 9755).", "a search for paths with PET-MAD, and its r²SCAN+rVV10 saddles in our DFT code, 2 runs (96 atoms): 1,840 to 4,344 s each on 16 vCPUs (AMD EPYC 9755, Intel Xeon Platinum 8488C).", "r²SCAN+rVV10 single points in our DFT code, with a search for lower electronic states and Bader charges (96 atoms): 755 s on 8 vCPUs (AMD EPYC 9755).", "the phases, bands and saddle relaxed again in r²SCAN, in our DFT code, with steps from PET-MAD (96 atoms): 512 s on 8 vCPUs (AMD EPYC 9755).", "r²SCAN single points in our DFT code, with a search for lower electronic states (96 atoms): 158 s on 8 vCPUs (AMD EPYC 9755).", "the phases, bands and saddle relaxed again in PBEsol, in our DFT code, with steps from PET-MAD (96 atoms): 393 s on 8 vCPUs (AMD EPYC 9755).", "PBEsol single points in our DFT code, with a search for lower electronic states (96 atoms): 789 s on 8 vCPUs (AMD EPYC 9755).", "the phases, bands and saddle relaxed again in LDA, in our DFT code, with steps from PET-MAD (96 atoms): 500 s on 8 vCPUs (AMD EPYC 9755).", "LDA single points in our DFT code, with a search for lower electronic states (96 atoms): 364 s on 8 vCPUs (AMD EPYC 9755).", "HSE06 single points in our DFT code, with a search for lower electronic states (96 atoms): 112 s on one H100.", "r²SCAN+rVV10 single points in our DFT code, with a search for lower electronic states and Berry phases (96 atoms): 231 s on 8 vCPUs (AMD EPYC 9755).", "r²SCAN single points in our DFT code, with a search for lower electronic states and Berry phases (96 atoms): 209 s on 8 vCPUs (AMD EPYC 9755).", "PBEsol single points in our DFT code, with a search for lower electronic states and Berry phases (96 atoms): 205 s on 8 vCPUs (AMD EPYC 9755).", "LDA single points in our DFT code, with a search for lower electronic states and Berry phases (96 atoms): 167 s on 8 vCPUs (AMD EPYC 9755)."]}